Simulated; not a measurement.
{"formula": "Cu2C3S3", "space_group": "P-1", "property": "lattice thermal conductivity", "of": {"temperature_K": 600}, "method": {"name": "the phonons' Boltzmann equation with three-phonon, four-phonon and isotope scattering but none by electrons, and wave-like tunnelling between branches, on forces from r²SCAN", "program": "The DFT code, phono3py 4.13 and FourPhonon 1.3, with our own scripts for the force constants", "known_error": "In our tests near 300 K, some in PBEsol, crystals that were too anharmonic for this method or had imaginary modes came out at 0.3 to 4 times the measured value."}, "notes": ["The crystal is taken as perfectly ordered, and any mixing of its elements on one kind of site, as in a solid solution, would usually lower the conductivity, and greatly if their masses differ widely.", "In r²SCAN the crystal has no gap, or one of under 0.1 eV. Heat that electrons carry, which is most of a good metal's, is left out, and so is their scattering of phonons. In our test, InAs, InSb and black phosphorus, whose calculated gaps are under 0.1 eV, came within 13% of their measured conductivities. Cu, TiC and θ-TaN came within 15% of the lattice's part in published calculations that have that scattering, but W was 4 times as high. Al was about 2 to 3.5 times as high as published even without it. TiN, HfN, TaC and NbC, which were checked for their high values, were 4 to 9 times as high as published lattice parts.", "An element's sites are numbered in the order in which the structure lists them.", "The supercells' electrons are smeared by 0.2 eV, which weakens any anomaly that comes from the Fermi surface.", "Wavevectors q are in the reciprocal axes of the conventional cell.", "The remaining notes are on the crystal's structure and ground state.", "r²SCAN puts Cu's and Ag's filled d levels too high, so such a compound's gap is typically 0.6 to 1.1 eV too narrow, and can close."], "caution": "Some of these results are doubtful; see the notes after them.", "values": {"conductivity_W_per_m_K": null}, "structure": {"cell": {"a": 3.878, "b": 8.24, "c": 8.318, "alpha": 63.42, "beta": 83.74, "gamma": 83.48}, "sites": [["Cu", "1a", 0, 0, 0], ["Cu", "1f", 0.5, 0, 0.5], ["Cu", "2i", 0.2037, 0.6289, 0.4761], ["C", "2i", 0.306, 0.5927, 0.09], ["C", "2i", 0.3808, 0.6832, 0.9039], ["C", "2i", 0.4288, 0.4109, 0.1848], ["S", "2i", 0.0436, 0.7063, 0.1981], ["S", "2i", 0.2358, 0.9118, 0.7845], ["S", "2i", 0.3563, 0.2994, 0.4208]], "relaxed_in": "r²SCAN", "starting_structure": "a calculated one from the Open Quantum Materials Database"}, "ground_state": {"method": "r²SCAN", "program": "dft", "energy_above_hull_meV_per_atom": 177, "magnetic_order": "none"}, "notes_on_the_results": {"notes": ["The conductivity isn't settled, since at 600 K the calculated widths of its phonons are on average 13.6% of their frequencies, and we trust this perturbation theory only up to 8%. Without four-phonon scattering, whose calculated rates are unsure once they are so high, the mean width would be 8.5%. The fitted force constants give no imaginary phonon.", "The solution itself came to 0.87 W/(m K), as a mean over directions. That and the figures below may be far off, and count as no values. In our tests, crystals that were too anharmonic mostly came out at 0.4 to 0.9 times their measured conductivities, but CuI at 4 times. The force constants were fitted to the forces in 142 randomly displaced supercells, without the long-range forces of Born charges, which need a gap.", "By direction, the solution came to 0.46 W/(m K) along a, 1.09 along b and 0.91 along c, and its principal values are 0.35, 0.99 and 1.27. The lowest lies 21° from a.", "The heat capacity is 2.44 MJ/(m³ K). In displacements as large as classical thermal motion's, the cubic forces are 19% of the harmonic ones. The strongest bonds set that figure, which says little of a loosely held atom. Over all the modes, most of which carry little heat, the phonons' widths are on average 13.6% of their frequencies, and would be 8.5% without four-phonon scattering. Four-phonon collisions make 30% of the scattering of those that carry the heat.", "Half of the heat is carried by phonons below 62 cm⁻¹, and nine tenths below 300, in a spectrum that reaches 1488 and whose widest gap runs from 878 to 1095. Half is carried by free paths of over 1.2 nm, in modes that hold 2.1% of the heat capacity. Half is carried by phonons that are faster than 2.3 km/s, and half by those that live longer than 0.59 ps. These medians follow whichever modes still carry the heat, so more scattering can raise them. Those figures are of the mean over directions. In the worst one, half of the heat is carried by modes that hold 0.19% of the heat capacity, and the carriers' velocities have a median component that way of 1.9 km/s, and their lifetimes a median of 1.9 ps. In the best, those are 1.4%, 2.3 km/s and 0.47 ps.", "By frequency, in steps of 50 cm⁻¹ from zero, the shares of the heat are 44, 16, 13, 8, 5, 4, 3, 2 and 4%, with 1% above 450. By branch, counted from the lowest at each wavevector, the first 6 carry 24, 17, 8, 4, 2 and 3%, and the other 42 together 43%.", "These are the 8 modes with the largest shares of the heat on this mesh of 637 wavevectors, each with its number of equivalent wavevectors, its frequency, speed and lifetime, and their joint share: branch 1 at q = (1/13, 0, 0), ×2, 14 cm⁻¹, 4.3 km/s, 14 ps, 6.8%; branch 1 at q = (1/13, 1/7, 1/7), ×2, 20 cm⁻¹, 4.7 km/s, 8.9 ps, 4.5%; branch 2 at q = (1/13, 0, 0), ×2, 19 cm⁻¹, 2.8 km/s, 15 ps, 3.1%; branch 1 at q = (0, 1/7, 0), ×2, 8 cm⁻¹, 2.1 km/s, 20 ps, 2.0%; branch 2 at q = (1/13, 1/7, 1/7), ×2, 23 cm⁻¹, 3.6 km/s, 5.6 ps, 1.7%; branch 1 at q = (0, 1/7, 1/7), ×2, 12 cm⁻¹, 2.3 km/s, 9.1 ps, 1.1%; branch 1 at q = (1/13, 1/7, 0), ×2, 22 cm⁻¹, 2.8 km/s, 6.2 ps, 1.1%; branch 3 at q = (1/13, 0, 0), ×2, 27 cm⁻¹, 5.0 km/s, 0.91 ps, 0.6%. The modes nearest Γ also stand for the longer waves that the mesh misses, so their shares, and those of the lowest frequencies, depend on the mesh. The four-phonon rates are sampled at random, so the lifetime and share of a mode that is scattered mostly that way can be far off.", "It would be 29% higher without four-phonon scattering, the same with one isotope of each element, and the same by relaxation times, which treat every collision as resisting the flow. Tunnelling between modes gives 53% of it, or 0.46 W/(m K), which is left out of the shares of the heat above. Our own correction for the longest sound waves, which phono3py's mesh samples poorly, gives 5% of the conductivity. In grains of 100 nm, whose walls scatter every phonon, it is 0.83 W/(m K), or 95% as much. Of the heat in those grains, tunnelling aside, half is carried below 78 cm⁻¹ and nine tenths below 321, and the lowest three branches carry 43%. With the bulk crystal's tunnelling, the conductivity within such a grain is 0.43 W/(m K) along a, 1.03 along b and 0.88 along c. Tunnelling isn't calculated again for the mean values without four-phonon scattering, with one isotope of each element and in grains, but is held at 0.46 W/(m K).", "By the fitted force constants, the lowest optical mode at Γ is 37 cm⁻¹, with 77% of its kinetic energy on Cu (62% on Cu3 and 12% on Cu1) and 19% on S (12% on S1); and the lowest mode of the waves that double the cell, at q = (0, 0, 1/2), is 12 cm⁻¹, with 71% of its kinetic energy on Cu (59% on Cu3 and 13% on Cu2) and 27% on S (17% on S3). Under 40 cm⁻¹ the fit can be off by tens of cm⁻¹, and can hide a weak instability.", "At 600 K its phonons are strongly damped. Heat then also shifts their frequencies, which is left out, and can change the value by a third or more.", "A separate calculation of its harmonic spectrum, by frozen waves, found no imaginary mode at its own wavevectors."]}, "run_times": {"this_property": ["Drawing of randomly displaced supercells: 3 s on 4 vCPUs (AMD EPYC).", "r²SCAN single point, 146 runs: from 18 s (48 atoms, 3×3×3 k-mesh) to 98 s (80 atoms, 48 k-points) on 16 vCPUs (AMD EPYC), summing to 88 min.", "phono3py and FourPhonon, phonon Boltzmann transport with three-phonon scattering and randomly sampled four-phonon processes, after a fit of force constants to given forces (16 atoms, 637 three-phonon q-points): 13 min on 16 vCPUs (AMD EPYC).", "Together these used 27 vCPU-hours."]}}